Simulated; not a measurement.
{"formula": "CaLaNi2In4", "space_group": "Amm2", "property": "Bader charges", "method": {"name": "r²SCAN, with Bader's analysis of the density", "program": "our DFT code", "known_error": "In our tests on over 100 crystals, our DFT code's and VASP's mean charges of an element differed by 0.01 e in the median, and by about 0.3 e at most, in perchlorates, where our DFT code's match a calculation with all the electrons."}, "notes": ["A Bader charge is not an oxidation state: in a salt it's usually smaller, and in an alloy it also counts how the atoms share the space.", "Our own script averages the atoms' charges, and gives any maximum of the density on a bond between two like atoms of a non-metal or metalloid to those atoms.", "Electrons between the atoms, as in an electride, count as an atom's unless the density has a maximum there."], "values": {"mean_charges_e": {"Ca": 1.36, "La": 1.36, "Ni": -0.79, "In": -0.28}, "mean_basin_volumes_Å3": {"Ca": 14.6, "La": 23.4, "Ni": 18.4, "In": 25.2}}, "structure": {"cell": {"a": 7.556, "b": 4.39, "c": 10.594}, "sites": [["Ca", "2a", 0, 0, 0], ["La", "2b", 0.5, 0, 0.1203], ["Ni", "2a", 0, 0, 0.2761], ["Ni", "2b", 0.5, 0, 0.8451], ["In", "4c", 0.1939, 0, 0.7135], ["In", "4c", 0.2965, 0, 0.4091]], "relaxed_in": "r²SCAN", "starting_structure": "a calculated one from the Open Quantum Materials Database"}, "ground_state": {"method": "r²SCAN", "program": "our DFT code", "energy_above_hull_meV_per_atom": 19, "magnetic_order": "none"}, "run_times": {"this_property": ["Our DFT code, r²SCAN single point with Bader charges (8 atoms, 540 k-points): 56 s on 4 vCPUs (AMD EPYC)."]}}